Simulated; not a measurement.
{"formula": "Y5CS4", "space_group": "I4/mmm", "property": "electric field gradients and quadrupole couplings", "method": {"name": "r²SCAN", "program": "dft", "known_error": "In our tests on 74 crystals, 83 quadrupole couplings of various elements lay typically 10% from the measured ones, and within 25% four times in five, though small ones can be far off."}, "caution": "Some of these results are doubtful; see the notes after them.", "values": {"sites": null}, "structure": {"cell": {"a": 3.857, "c": 27.425}, "sites": [["Y", "2a", 0, 0, 0], ["Y", "4e", 0, 0, 0.2027], ["Y", "4e", 0, 0, 0.4129], ["C", "2b", 0, 0, 0.5], ["S", "4e", 0, 0, 0.1003], ["S", "4e", 0, 0, 0.3044]], "relaxed_in": "r²SCAN", "starting_structure": "a calculated one from the Alexandria database"}, "ground_state": {"method": "r²SCAN", "program": "dft", "energy_above_hull_meV_per_atom": 72, "magnetic_order": "none"}, "notes_on_the_results": {"notes": ["The gradients are for atoms at rest. Vzz is the tensor's principal value of largest size, in 10²¹ V/m², and η its asymmetry. C_Q is the size of eQVzz/h, for ³³S, which has spin 3/2 and Q = −69.4 mb (Stone, IAEA, INDC(NDS)-0833, 2021). A site's number counts its element's sites in the structure's order. None is given as a value, since a gradient at S didn't settle.", "The gradient at S1 didn't settle, since its Vzz of about −0.15 changes by 0.06 on a coarser mesh of k-points.", "At S2, Vzz = +1.18 along c (towards a neighbouring Y) and η = 0, so ³³S has C_Q = 1.98 MHz and its NQR line at 0.991 MHz. A coarser mesh of k-points changes it by 8%.", "By Löwdin's projections, S2's p orbital along the axis of Vzz holds 1.58 electrons, and the two across it 1.58 each on average. These counts move charge from anions to cations, so they compare only between sites with like neighbours, and to about 0.03 electron. In our tests an imbalance of under 0.2 electron followed the gradient poorly.", "Vzz at other sites: Y1 +6.55, Y2 +2.12, Y3 −4.64, C −1.70.", "At another element's site that isn't called unsure, a coarser mesh of k-points may change the gradient by up to a quarter, or by 0.04 × 10²¹ V/m² where it is small."]}, "run_times": {"this_property": ["r²SCAN single point with electric field gradients, 2 runs (10 atoms): 10 s (1,152 k-points) and 11 s (2,048 k-points) on 16 vCPUs (AMD EPYC).", "r²SCAN single point (10 atoms, 484 k-points): 20 s on 4 vCPUs (AMD EPYC).", "Together these used 6.9 vCPU-minutes."]}}